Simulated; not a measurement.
{"material": "amorphous Ni₇₀Pd₃₀", "nominal_atomic_percent": {"Ni": 70.0, "Pd": 30.0}, "how_its_cells_were_made": "The learned potential PET-MAD-S 1.6 cooled 6 melts of about 100 atoms (starting temperature 1500 to 1700 K) at 13 to 110 K/ps, with its pressure corrected to DFT's, to 45% of their starting temperature, and then to 300 K in a few ps. VASP, in r²SCAN at one k-point, without spin, then relaxed each glass's atoms and volume at 0 K. So fast a quench leaves more disorder than a real glass has, and the composition may really crystallise or unmix.", "cell": "Number 5 of 6. One cell's values scatter about the glass's.", "atoms_in_the_cell": {"Ni": 70, "Pd": 30}, "structure": {"method": "A learned potential's quench, relaxed in r²SCAN by VASP.", "cubic_cell_side_angstrom": 10.644, "positions_angstrom": {"Ni": [[3.11, 10.27, 4.26], [9.96, 7.66, 7.45], [3.21, 2.11, 7.87], [6.17, 6.95, 7.93], [2.26, 9.38, 2.31], [2.69, 5.8, 10.6], [0.51, 8.19, 3.21], [5.47, 9.04, 9.55], [3.98, 9.85, 0.69], [4.46, 7.13, 6.28], [3.31, 1.01, 2.25], [5.27, 2.39, 1.87], [8.82, 1.18, 5.56], [1.37, 3.2, 10.33], [6.23, 8.93, 1.09], [5.41, 9.18, 7.24], [0.97, 9.16, 5.26], [1.16, 9.0, 7.71], [10.46, 4.97, 5.59], [5.49, 2.77, 10.16], [8.41, 8.65, 0.27], [1.96, 4.04, 5.74], [0.92, 7.17, 9.11], [4.44, 7.34, 0.38], [6.41, 6.79, 2.03], [8.75, 7.88, 2.46], [4.91, 5.55, 9.32], [3.76, 5.05, 7.28], [3.12, 3.5, 3.38], [5.38, 3.4, 7.96], [4.4, 8.3, 2.56], [6.7, 7.07, 10.21], [3.46, 1.48, 10.46], [10.31, 9.88, 1.65], [1.32, 1.14, 9.22], [2.22, 8.46, 10.61], [7.91, 0.14, 9.89], [3.08, 9.03, 6.4], [1.89, 5.15, 8.53], [7.69, 4.06, 2.34], [8.35, 6.02, 6.86], [0.18, 5.26, 10.32], [2.85, 7.75, 4.29], [10.31, 5.34, 7.93], [1.56, 4.72, 1.74], [1.37, 2.12, 1.82], [2.14, 7.07, 1.94], [7.44, 2.25, 8.72], [4.71, 1.67, 4.08], [2.36, 1.85, 4.74], [3.72, 5.38, 4.92], [7.45, 0.27, 7.36], [9.07, 6.77, 9.36], [4.14, 3.18, 5.83], [5.36, 10.49, 2.76], [4.9, 8.97, 4.84], [3.44, 3.52, 1.05], [1.0, 0.3, 3.59], [7.93, 10.46, 1.79], [5.88, 0.56, 0.49], [9.61, 9.78, 6.57], [0.68, 3.52, 3.64], [3.46, 3.74, 9.4], [1.63, 0.11, 0.58], [0.14, 2.29, 5.49], [5.42, 6.79, 4.19], [1.64, 5.74, 3.98], [9.55, 3.33, 9.5], [10.08, 1.23, 0.17], [6.83, 8.68, 3.4]], "Pd": [[9.82, 7.34, 5.09], [1.69, 6.7, 6.43], [3.13, 10.12, 8.81], [8.8, 3.53, 4.42], [7.14, 1.71, 3.28], [7.37, 4.81, 9.02], [5.69, 4.06, 3.8], [1.47, 0.55, 6.67], [8.84, 3.49, 7.04], [4.31, 0.6, 6.25], [7.25, 8.03, 5.84], [8.45, 5.81, 0.84], [5.41, 0.8, 8.67], [7.75, 2.29, 0.61], [3.45, 7.45, 8.56], [5.89, 4.75, 0.79], [10.11, 5.71, 2.92], [7.87, 8.75, 8.42], [10.64, 7.48, 0.79], [6.12, 5.11, 6.22], [4.0, 5.67, 2.4], [9.69, 1.48, 2.83], [9.69, 1.08, 8.12], [7.73, 5.98, 4.08], [6.57, 2.4, 5.98], [6.72, 10.54, 5.07], [9.98, 3.58, 1.32], [10.41, 9.55, 9.64], [0.86, 3.1, 7.76], [9.2, 9.78, 4.07]]}}, "density": {"method": "The volume that VASP's r²SCAN gave after the learned potential's quench.", "known_error": "Against 31 measured amorphous metals it was 3% high on average, and its root-mean-square error in a change was 9%.", "g_per_cm3": 10.1}, "resistivity": {"method": "Calculated by the Kubo–Greenwood formula, in r²SCAN without spin, by our plane-wave PAW DFT code, at 500 eV on a shifted 3×3×3 mesh. The formula's delta function is broadened to a half-width of 0.1 eV at 1/e of its height. The conductivity is averaged over the axes. The structure is VASP's relaxed one, with no thermal motion, so the temperature enters only by the Fermi function. Spin–orbit coupling, localisation beyond the cell, and a real sample's impurities, voids and surfaces are left out.", "known_error": "It narrowly missed our bar on 93 measured amorphous metals with under 40% of Mn, Fe and Co. It was about 10% low on average, and the root-mean-square error of the logarithm was 26% (32% among films), against 53% for one constant. By a split made afterwards, the 71 that are based on transition metals give 21% against 28%, with 83% of clearly different pairs in the right order, where our bar is 85%. All ten that measure over 300 µΩ cm came out at 0.4 to 0.7 of that. Only one of the 93 held nitrogen, and none was a boride or phosphide of an early transition metal.", "cautions": ["Some of these results are doubtful; see the notes after them."], "at_300_k_microohm_cm": 60.2, "at_other_broadenings_microohm_cm": {"0.05 eV": 58.0, "0.2 eV": 69.4, "0.4 eV": 91.4}, "notes_on_the_results": {"cautions": ["In this cell, Bragg reflections are stronger than in most of our glasses, and such partial order can lower the resistivity.", "In this cell, the program found no broadening at which the conductivity is level at 300 K.", "Among the 16 checked alloys that were calculated at under 100 µΩ cm, one constant did nearly as well as this method (27% against 24%), and so good a conductor can need a larger cell."]}}, "density_of_states": {"method": "Our sums over the same levels, in r²SCAN without spin, by our plane-wave PAW DFT code, each broadened by exp(−x²/s²) with s = 0.15 eV, and counting both spins.", "known_error": "It wasn't checked against measurements. A measured Sommerfeld coefficient is larger than the bare one, by the electrons' coupling to vibrations and spins.", "at_the_fermi_level_per_ev_and_atom": 2.6}, "run_times": ["r²SCAN ground state and Kubo–Greenwood sums in our DFT code (100 atoms): 263 s on 16 vCPUs (AMD EPYC)."]}